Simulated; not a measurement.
{"formula": "Cu3Al", "space_group": "Pmmn", "property": "dilute substitutional solute", "of": {"solute": "Mg"}, "method": {"name": "r²SCAN supercell, relaxed in a fixed cell and corrected for its strain", "program": "dft", "known_error": "In pure non-magnetic metals, plain r²SCAN missed 22 measured heats of solution by 0.13 eV on average and up to 0.5, 32 changes of volume by 0.6 Å³ and up to 3.8, with transition metals' the worst, and 18 bindings with a vacancy by 0.07 eV and up to 0.2, and all three heats at saturation were 0.3 to 0.7 eV too high; no compound was checked."}, "notes": ["One atom of Mg took the place of one of Al or Cu in a supercell of 64 atoms that repeats every 9.8 Å, and the atoms were relaxed in the fixed cell. Each of three unlike sites was calculated.", "An element's sites are numbered in the order in which the structure lists them."], "values": {"replaces": "Al", "heat_of_solution_from_its_element_eV": -0.02, "chemical_potential_of_the_replaced_atom_for_that_heat_from_its_element_eV": -0.69, "heat_of_solution_at_saturation_eV": 0.27, "change_of_volume_Å3_per_solute_atom": 3.1}, "structure": {"origin_choice": 2, "cell": {"a": 4.189, "b": 5.119, "c": 4.492}, "sites": [["Cu", "2a", 0.25, 0.25, 0.1661], ["Cu", "4e", 0.25, 0.0009, 0.6627], ["Al", "2b", 0.25, 0.75, 0.1632]], "relaxed_in": "r²SCAN", "starting_structure": "a calculated one from the Materials Project"}, "ground_state": {"method": "r²SCAN", "program": "dft", "energy_above_hull_meV_per_atom": 0, "magnetic_order": "none"}, "notes_on_the_results": {"notes": ["Its heat of solution on Al is −0.02 eV, counted from hcp Mg (space group P6_3/mmc). That is for the growth of the host that favours the solute most, with a chemical potential, counted from the element at 0 K, of −0.69 eV for Al, in equilibrium with solid Cu₁₀Al₃ (structure by analogy). The heat would be 0.50 eV on Cu2 and 0.54 eV on Cu1, in the growth that favours each. So those differences needn't be site preferences. The Mg prefers the site of Al to that of Cu2 by 0.56 eV where the host is grown poorest in Al, and the site of Al to that of Cu2 by 0.43 eV where it is poorest in Cu. At saturation the heat on Al is 0.27 eV, with chemical potentials, counted from the elements at 0 K, of −0.29 eV for Mg and −0.69 eV for Al, in equilibrium with solid Cu₁₀Al₃ (structure by analogy) and solid Mg₂Cu₃Al from Alexandria. That heat depends on how stable solid Cu₁₀Al₃ and solid Mg₂Cu₃Al really are, for which only a predicted structure was used. The higher the heat at saturation, the less dissolves.", "With the Mg on Al, relaxing moves the nearest atoms: 12 Cu by 0.04 Å outwards on average. The Mg stays on the site, and as nearest neighbours has 12 Cu at 2.59 to 2.62 Å. By the cell's stress and the host's bulk modulus, each atom of Mg would swell the crystal by 3.1 Å³, or 26% of a mean atom's volume. This state has no moments, and no run started with one on the solute.", "On Cu2 the Mg would change the volume by +6.9 Å³, and has 8 Cu at 2.57 to 2.63 Å and 4 Al at 2.68 to 2.74 Å. On Cu1 it would change the volume by +7.1 Å³, and has 8 Cu at 2.56 to 2.66 Å and 4 Al at 2.67 to 2.72 Å.", "No site between the atoms was calculated. Each cell was relaxed again after the Mg had been pushed 0.3 Å off its place, so that no symmetry could hold it. That gained no more than 0.02 eV. A lower form may still have been missed. Zero-point motion and the entropy of vibrations are left out."]}, "run_times": {"this_property": ["Choice of a supercell: 3 s on 16 vCPUs (AMD EPYC).", "r²SCAN single point (8 atoms, 1,728 k-points): 33 s on 4 vCPUs (Intel Xeon 6975P-C).", "r²SCAN single point, 8 runs: from 13 s (8 atoms, 1,728 k-points) to 4.8 min (64 atoms, 6×6×6 k-mesh) on 16 vCPUs (AMD EPYC), summing to 20 min.", "r²SCAN relaxation in a fixed cell, 9 runs (64 atoms, 3×3×3 k-mesh): from 63 s to 2.6 min (both of those: 5 steps) on 16 vCPUs (AMD EPYC), summing to 15 min.", "Together these used 9.4 vCPU-hours.", "Its runs, timed or not, include those on the perfect crystal, but not any shared ones behind its elements' energies and its competing phases."]}}